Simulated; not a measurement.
{"formula": "Mg2Ta2O7", "space_group": "P-1", "property": "surface energy and band edges", "of": {"face": "(0 0 1)", "termination": "O, with O at 0.35 Å and Ta at 0.68 Å beneath it as cut"}, "method": {"name": "r²SCAN on a slab, with HSE06 for the band edges that are marked so", "program": "dft", "known_error": "In our tests on ten faces, ionisation energies were on average 0.4 eV off in HSE06 and 0.8 in r²SCAN, and up to 1.1 and 1.7 too low (MgO), and seven faces' affinities 0.3 and 0.4 eV off on average, and up to 0.9 and 1.2; the surface energy is untested."}, "notes": ["The band edges are the crystal's own, and leave out the face's states in the gap.", "The cut breaks 14.9 Ta–O (2.12 to 2.18 Å) bonds per nm², for the two new faces together.", "The slab is bare and stoichiometric. A learned potential (PET-OMat) chose its cut and starting positions, from which r²SCAN relaxed it, with its middle held. A reconstruction may have been missed.", "The values leave out spin–orbit coupling.", "The remaining notes are on the crystal's structure and ground state.", "In a wide-gap oxide of Ti, V, Nb, Ta, Mo or W, the gap in r²SCAN is typically 0 to 15% below the measured edge of absorption, by our tests."], "caution": "Some of these results are doubtful; see the notes after them.", "values": {"surface_energy_J_per_m2": 1.25, "ionisation_energy_eV": 8.14, "electron_affinity_eV": 3.66, "ionisation_energy_hse06_eV": 8.9, "electron_affinity_hse06_eV": 3.32, "gap_at_face_eV": 3.99, "filled_surface_states_above_valence_top_eV": 0.49, "tensile_surface_stress_averaged_over_directions_N_per_m": 0.9, "outer_atoms_move_out_from_slab_middle_A": {"O": 0.04}}, "structure": {"cell": {"a": 5.26, "b": 5.095, "c": 5.429, "alpha": 102.3, "beta": 101.92, "gamma": 92.88}, "sites": [["Mg", "2i", 0.034, 0.3414, 0.252], ["Ta", "2i", 0.4194, 0.2073, 0.8087], ["O", "1f", 0.5, 0, 0.5], ["O", "2i", 0.1254, 0.3201, 0.6163], ["O", "2i", 0.2594, 0.9268, 0.9398], ["O", "2i", 0.3279, 0.4743, 0.1276]], "relaxed_in": "r²SCAN", "starting_structure": "a guess, made by putting other elements into another crystal's structure, and relaxing or resizing it with learned potentials", "slab": {"atoms": 33, "thickness_A": 15.5, "surface_cell": {"a": 5.09, "b": 5.26, "gamma": 92.9}}}, "ground_state": {"method": "r²SCAN", "program": "dft", "energy_above_hull_meV_per_atom": 41, "magnetic_order": "none"}, "notes_on_the_results": {"notes": ["The surface stress isn't converged with thickness: a thinner slab gives 1.1 N/m.", "Another cut of this face gives 1.14 J/m².", "The remaining notes are on the crystal's structure and ground state.", "The crystal's relaxation began in space group P-1 with 22 atoms in the primitive cell, and ended within 0.03 Å of a smaller cell in that group."]}, "run_times": {"this_property": ["The learned potential PET-OMat, first guess at the structure, which DFT may not use (11 atoms): 12 s on 4 vCPUs (AMD EPYC).", "The learned potential PET-OMat, screening and relaxations of candidate slabs, 4 runs (at most 128 atoms): from 63 s (1 face) to 7.5 min (15 faces) on 16 vCPUs (AMD EPYC), summing to 11 min.", "r²SCAN relaxation in a fixed cell, 8 runs (cell with vacuum): from 11 s (22 atoms, 12 k-points, 6 steps) to 44 s (55 atoms, 12 k-points, 10 steps) on 16 vCPUs (AMD EPYC), summing to 3.0 min.", "r²SCAN single point, 8 runs: from 9 s (11 atoms, 80 k-points) to 24 s (22 atoms, 16 k-points, cell with vacuum) on 4 vCPUs (AMD EPYC), summing to 1.9 min.", "r²SCAN single point, 7 runs (cell with vacuum): from 10 s (33 atoms, 16 k-points) to 25 s (66 atoms, 8 k-points) on 16 vCPUs (AMD EPYC), summing to 1.8 min.", "r²SCAN single point with band energies, 4 runs (cell with vacuum): from 24 s (33 atoms, 16 k-points, bands at 38 k-points) to 44 s (66 atoms, 8 k-points, bands at 22 k-points) on 16 vCPUs (AMD EPYC), summing to 2.3 min.", "r²SCAN single point with band energies, 2 runs (11 atoms, bands at 1 k-point): 6 s (36 k-points) and 8 s (48 k-points) on 4 vCPUs (AMD EPYC).", "HSE06 single point with band energies (11 atoms, 36 k-points, bands at 5 k-points): 12 s on 16 vCPUs (AMD EPYC).", "HSE06 single point, 3 runs (cell with vacuum): from 21 s (22 atoms, 9 k-points) to 45 s (44 atoms, 6 k-points) on 16 vCPUs (AMD EPYC), summing to 91 s.", "Together these used 5.5 vCPU-hours.", "These runs were for 4 cuts of its faces together."]}}